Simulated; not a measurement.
{"formula": "Y2Ru2Zn15", "space_group": "R-3m", "property": "orbital make-up of the electronic states", "method": {"name": "r²SCAN, with Löwdin's projections of the states", "program": "our DFT code", "known_error": "In our tests on 61 crystals, our DFT code and VASP agreed within 0.05 eV on a centre and 1 point on a share nine times in ten, but another choice of orbitals often changes a share by 10 to 60% of itself, and typically moves a centre by 0.1 eV, or by 0.3 for an early metal's d and 0.7 for a metal's p."}, "notes": ["Our DFT code projects the states on free atoms' orbitals, made orthogonal by Löwdin's method, and our own script averages over energy, so counts and shares are approximate.", "A shell's centre is the mean energy of the middle 80% of its filled states, over all its element's atoms, and its marks are the means around their 10% and 90% points. Its count includes its share of the bonds, so a formally empty shell has one too.", "In our tests against measurement (in arXiv:1505.05245 and arXiv:2007.11150), r²SCAN put the d states of Zn and Cd 1.6 to 3.2 eV too high.", "Energies are from the Fermi level, and states are counted down to −12 eV, or −17 for Y 4d and Zn 3d. A shell may have gaps between its marks, so its centre is a mean and needn't be a level. Weight in a distant band can pull a mark far out, and the centre too.", "Densities of states are of both spins, and are converged to about 5%, except beside narrow peaks and in dips. Those at the Fermi level are averaged over about 0.1 eV, so beside a steep edge they take in its tail.", "The d shell of Y is wide enough to take in part of the neighbours' states, so its weight in the filled states and at the Fermi level can be too high."], "caution": "Some of these results are doubtful; see the notes after them.", "structure": {"cell": {"a": 8.876, "c": 12.792}, "sites": [["Y", "6c", 0, 0, 0.3331], ["Ru", "6c", 0, 0, 0.0996], ["Zn", "9d", 0.5, 0, 0.5], ["Zn", "18f", 0.2865, 0, 0], ["Zn", "18h", 0.1665, 0.8335, 0.4844]], "relaxed_in": "r²SCAN", "starting_structure": "a calculated one from the Alexandria database"}, "values": {"filled_shells": {"Y 4d": {"electrons_per_atom": 2.8, "centre_eV": -2.11, "lower_mark_eV": -6.7, "upper_mark_eV": -0.3}, "Ru 4d": {"electrons_per_atom": 7.8, "centre_eV": -2.1, "lower_mark_eV": -4.7, "upper_mark_eV": -0.5}, "Zn 3d": {"electrons_per_atom": 10.0, "centre_eV": -7.66, "lower_mark_eV": -8.4, "upper_mark_eV": -7.1}}, "states_at_the_fermi_level_per_eV_per_atom": 0.26, "mean_states_per_eV_per_atom_in_ranges_from_the_fermi_level": {"−1.5 to 0 eV": 0.47, "−0.3 to 0 eV": 0.43, "0 to 0.3 eV": 0.31, "0 to 1.5 eV": 0.33}, "shares_at_the_fermi_level_percent": {"Ru 4d": 32, "Y 4d": 20, "Zn 3d": 2, "the rest": 46}, "states_at_the_fermi_level_per_eV_per_atom_of_its_element": {"Y 4d": 0.49, "Ru 4d": 0.77, "Zn 3d": 0.007}}, "ground_state": {"method": "r²SCAN", "program": "our DFT code", "energy_above_hull_meV_per_atom": 21, "magnetic_order": "none"}, "notes_on_the_results": {"notes": ["Within 1.5 eV of the Fermi level the density of states, per eV and atom and averaged over about 0.1 eV, is highest (0.57) at −0.35 eV. Within 1.5 eV of the Fermi level it is lowest (0.23) at +0.95 eV.", "The rest of the states lies in shells that aren't named, such as most elements' outer s, or in no orbital, as between the atoms. At the Fermi level it is so large that the named shells are a poor description. Most metals' empty p shells aren't projected on, so their neighbours' counts and shares take in part of that weight."]}, "run_times": {"this_property": ["Our DFT code, r²SCAN single point with density of states (19 atoms, 6×6×6 k-mesh, 10×10×10 k-mesh for the density of states): 54 s on 16 vCPUs (Intel Xeon)."]}}